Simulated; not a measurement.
{"material": "Pnma GeS(001) on R-3c GaF₃(01-12)", "family": "junctions of semiconductors and insulators", "design": {"substrate": "GaF3", "film": "GeS", "fit": 1}, "method": "One abrupt interface between two stoichiometric slabs in vacuum, at 0 K, with the film strained to the substrate. Indices are on the axes of each space group's standard setting. Each crystal was relaxed beforehand in r²SCAN+rVV10 in VASP. The learned potential PET-MAD ranked its faces and endings, and with D3 chose the arrangement, and but for magnetic metals and some other magnets set the film's thinning and inner displacements and each slab's far face, which DFT holds as they are. r²SCAN+rVV10 in our DFT code (PAW, 480 eV, dipole correction) relaxed up to 6 Å on each side of the interface, and the same atoms of each slab alone, for up to three pairs of endings. The values are those of the pair with the highest work of separation less the cost of its two cuts, which is the potential's less what the bare slabs gain in DFT. Band edges are those of the unstrained bulk crystals in HSE06, plus any spin–orbit shift from r²SCAN in VASP, lined up by the atoms' potentials in each slab's middle, and followed to the interface along any field there.", "check_against_measurements": {"summary": "The valence offsets were compared with published measurements on 103 pairs, whatever face was measured, and the conduction offsets on 40, many of them derived from measured gaps. They were 0.91 and 0.93 eV off (root mean square). Half of the valence offsets were within 0.38 eV, but 19 missed by over 1 eV, and the worst by 3.9 eV. Sorted afterwards, those with a face that is said to be made neutral by a partly filled plane, or with a warning of a field, did no better than predicting no change, and those with a gap of over 6 eV were about 1.2 eV off. The work and the dipole are unchecked. About a fifth of the library was added after this comparison: most of its magnets, ordered alloys and semimetals, every crystal of over 24 atoms, and those with Pr, Nd or a noble gas.", "properties": {"valence offset": {"bar": "missed, with a mean error in a change of 0.92 eV, against a bar of 0.35 and 1.76 for predicting no change", "least_change_taken_as_resolved": "0.95 eV"}, "conduction offset": {"bar": "missed, with a mean error in a change of 0.70 eV, against a bar of 0.35 and 1.42 for predicting no change", "least_change_taken_as_resolved": "0.95 eV"}}}, "known_limit": "Our DFT code often warns that a k-mesh, which is shifted off Γ, lacks the crystal's symmetry. For 107 bulk crystals with that warning, the HSE06 gaps were within 0.1 eV of VASP's. Its effect on the slabs is untested.", "warnings": ["Nothing tests how far the two crystals would react in time, or whether this interface could be grown. Other faces, endings or oxygen contents can give very different values."], "caution": "Some of these results are doubtful; see the notes after them.", "substrate": {"formula": "GaF3", "space_group": "R-3c", "lattice_lengths_A": [4.829, 4.829, 13.186], "face": "(01-12)", "cells_in_the_ending": 1, "outer_planes_before_relaxing": "F, F₂ at 1.3 Å, Ga₂ at 1.8 Å, F₂ at 2.2 Å (the cut goes through a plane of F₂, and leaves it partly filled, with F)", "on_the_relaxed_bare_face": "each element's outermost atom lies at a depth of 0.0 Å for F and 1.6 Å for Ga", "hse06_gap_eV": 7.76, "r2scan_rvv10_gap_without_spin_orbit_coupling_eV": 6.19, "spin_orbit_coupling_included": true, "bare_ionisation_energy_eV": 13.36, "bare_electron_affinity_eV": 5.6}, "film": {"formula": "GeS", "space_group": "Pnma", "lattice_lengths_A": [10.519, 3.602, 4.409], "face": "(001)", "cells_in_the_ending": 1, "outer_planes_before_relaxing": "Ge, S₂ at 1.6 Å, Ge at 2.2 Å", "on_the_relaxed_bare_face": "each element's outermost atom lies at a depth of 0.0 Å for Ge and 1.2 Å for S", "note": "The lattice lengths are the unstrained crystal's, and the bare levels the strained film's.", "hse06_gap_eV": 1.69, "r2scan_rvv10_gap_without_spin_orbit_coupling_eV": 1.3, "spin_orbit_coupling_included": true, "bare_ionisation_energy_eV": 5.12, "bare_electron_affinity_eV": 3.43}, "fit": "2 cells of GeS(001) on 3 of GaF₃(01-12), with [010] along [20-2-1], in 75.4 Å² and 224 atoms; the film is strained by +3.8% and −4.1% in the plane and +0.6% along its normal", "values": {"valence_offset_eV": 6.62, "conduction_offset_eV": 0.54, "work_of_separation_J_per_m2": 0.3, "shortest_distance_across_A": 2.45, "interface_dipole_eV": -1.62, "alignment": "staggered (type II), with the lower conduction edge in GaF₃ and the higher valence edge in GeS"}, "standard_errors": {}, "definitions": {"valence_offset_eV": "The film's valence edge less the substrate's.", "conduction_offset_eV": "The film's conduction edge less the substrate's.", "work_of_separation_J_per_m2": "The energy to part the interface into two relaxed slabs, with the film still strained.", "shortest_distance_across_A": "The shortest distance between an atom of the substrate and one of the film.", "interface_dipole_eV": "How far joining raises the film's levels against the substrate's, from where a common vacuum level puts them."}, "search": ["the learned potential PET-MAD, with D3's dispersion, relaxed 32 placings, and has a work of separation of 0.52 J/m² for this one", "GaF₃ ends, before relaxing and in one cell of its face, in F, F₂ at 1.3 Å, Ga₂ at 1.8 Å, F₂ at 2.2 Å (the cut goes through a plane of F₂, and leaves it partly filled, with F)", "GeS ends, before relaxing and in one cell of its face, in Ge, S₂ at 1.6 Å, Ge at 2.2 Å"], "other_endings": [], "bonding": "shortest distance across 2.45 Å (Ge–F, the film's atom first); contacts within 1.17 times their covalent radii and 0.7 Å of both atoms' shortest: Ge–Ga 1.3 per nm² at 2.83 Å", "structure": {"cell_A": [[4.829, 5.205, 0.0], [-9.658, 5.205, 0.0], [0.0, 0.0, 60.48]], "symbols": "F F F Ga Ga F F F F F F Ga Ga F F F F F F Ga Ga F F F F F F Ga Ga F F F F F F Ga Ga F F F F F F Ga Ga F F F F F F Ga Ga F F F F F F Ga Ga F F F F F F Ga Ga F F F F F F Ga Ga F F F F F F Ga Ga F F F F F F Ga Ga F F F F F F Ga Ga F F F F F F Ga Ga F F F F F F Ga Ga F F F F F F Ga Ga F F F F F F Ga Ga F F F F F F Ga Ga F F F Ge S S Ge Ge S S Ge Ge S S Ge Ge S S Ge Ge S S Ge Ge S S Ge Ge S S Ge Ge S S Ge Ge S S Ge Ge S S Ge Ge S S Ge Ge S S Ge Ge S S Ge Ge S S Ge Ge S S Ge Ge S S Ge Ge S S Ge Ge S S Ge Ge S S Ge Ge S S Ge", "substrate_atoms": 144, "positions_from_the_learned_potential_A": [[-7.86, 4.51, 7.65], [-0.79, 5.44, 8.93], [-1.34, 7.99, 8.87], [-7.2, 4.38, 9.26], [-4.83, 6.96, 9.6], [-3.86, 8.49, 9.88], [-3.27, 6.01, 9.87], [-0.72, 6.81, 11.28], [-6.63, 4.22, 11.13], [-3.31, 7.67, 12.49], [-8.77, 5.07, 12.49], [-4.82, 6.66, 13.01], [-7.23, 4.06, 12.93], [-1.54, 5.66, 13.45], [-0.88, 8.26, 13.45], [-3.07, 9.08, 14.73], [-4.17, 6.47, 14.73], [-5.71, 4.69, 16.02], [-1.54, 7.29, 16.02], [-2.41, 8.89, 16.5], [-4.83, 6.29, 16.5], [-3.95, 7.9, 16.98], [-3.29, 5.3, 16.98], [-0.66, 6.11, 18.27], [-1.76, 8.71, 18.27], [-3.29, 6.93, 19.55], [-3.95, 9.53, 19.55], [-4.83, 5.93, 20.03], [-2.41, 8.53, 20.03], [-6.37, 4.93, 20.51], [-0.88, 7.54, 20.51], [-3.07, 8.35, 21.8], [-4.17, 5.75, 21.8], [-5.71, 3.96, 23.08], [-1.54, 6.56, 23.08], [-2.42, 8.17, 23.5], [-4.83, 5.56, 23.57], [-3.92, 7.14, 24.08], [-8.15, 4.54, 24.08], [-0.62, 5.38, 25.43], [-1.68, 8.0, 25.25], [-3.39, 6.3, 26.73], [-4.01, 8.78, 26.74], [-4.91, 5.22, 27.26], [-2.41, 7.85, 26.9], [-6.5, 4.16, 27.63], [-1.09, 6.82, 27.7], [-9.18, 5.17, 28.88], [1.8, 4.51, 7.65], [-5.62, 5.44, 8.93], [-6.17, 7.99, 8.87], [2.46, 4.38, 9.26], [-0.0, 1.75, 9.6], [0.97, 3.29, 9.88], [-8.1, 6.01, 9.87], [-5.55, 6.81, 11.28], [3.03, 4.22, 11.13], [1.52, 2.46, 12.49], [0.89, 5.07, 12.49], [0.01, 1.45, 13.01], [2.43, 4.06, 12.93], [-6.37, 5.66, 13.45], [-5.71, 8.26, 13.45], [1.76, 3.87, 14.73], [0.66, 1.27, 14.73], [3.95, 4.69, 16.02], [-6.37, 7.29, 16.02], [2.41, 3.69, 16.5], [0.0, 1.09, 16.5], [0.88, 2.69, 16.98], [-8.12, 5.3, 16.98], [-5.49, 6.11, 18.27], [3.07, 3.51, 18.27], [1.54, 1.72, 19.55], [0.88, 4.32, 19.55], [0.0, 0.72, 20.03], [2.41, 3.33, 20.03], [3.29, 4.93, 20.51], [-5.71, 7.54, 20.51], [1.76, 3.15, 21.8], [-9.0, 5.75, 21.8], [-5.71, 9.17, 23.08], [-6.37, 6.56, 23.08], [2.41, 2.97, 23.49], [0.0, 0.36, 23.54], [0.91, 1.94, 24.07], [1.51, 4.53, 24.09], [-5.45, 5.4, 25.44], [-6.5, 7.99, 25.24], [-8.2, 6.26, 26.66], [0.83, 3.56, 26.76], [4.77, 5.23, 27.16], [2.41, 2.62, 26.87], [3.2, 4.17, 27.53], [-5.95, 6.83, 27.72], [0.48, 5.11, 28.93], [-3.03, 4.51, 7.65], [4.04, 5.44, 8.93], [-1.34, 2.79, 8.87], [-2.37, 4.38, 9.26], [-0.0, 6.96, 9.6], [-3.86, 3.29, 9.88], [1.56, 6.01, 9.87], [-0.72, 1.61, 11.28], [-1.8, 4.22, 11.13], [-3.31, 2.46, 12.49], [-3.94, 5.07, 12.49], [0.01, 6.66, 13.01], [-2.4, 4.06, 12.93], [3.29, 5.66, 13.45], [-0.88, 3.06, 13.45], [-3.07, 3.87, 14.73], [0.66, 6.47, 14.73], [-0.88, 4.69, 16.02], [-1.54, 2.08, 16.02], [-2.41, 3.69, 16.5], [-0.0, 6.29, 16.5], [-3.95, 2.69, 16.98], [1.54, 5.3, 16.98], [-0.66, 0.91, 18.27], [-1.76, 3.51, 18.27], [1.54, 6.93, 19.55], [-3.95, 4.32, 19.55], [-0.0, 5.93, 20.03], [-2.41, 3.33, 20.03], [-1.54, 4.93, 20.51], [-0.88, 2.33, 20.51], [-3.07, 3.15, 21.8], [0.66, 5.75, 21.8], [-0.88, 3.96, 23.08], [-1.54, 1.36, 23.08], [-2.42, 2.97, 23.49], [-0.0, 5.56, 23.56], [0.92, 7.14, 24.09], [-3.31, 4.53, 24.08], [4.18, 5.4, 25.38], [-1.67, 2.8, 25.24], [1.44, 6.29, 26.75], [-4.02, 3.57, 26.68], [-0.1, 5.23, 27.24], [-2.44, 2.65, 26.88], [-1.65, 4.14, 27.64], [-1.09, 1.62, 27.66], [-4.29, 5.04, 28.9], [-5.25, 3.6, 52.83], [-2.34, 8.2, 51.53], [-1.35, 4.74, 51.57], [-4.07, 9.89, 51.03], [-2.8, 3.63, 49.95], [-7.47, 5.8, 49.43], [-1.14, 1.93, 49.39], [-5.74, 4.18, 48.72], [0.3, 3.01, 47.79], [-2.36, 8.32, 47.12], [-1.39, 4.61, 47.04], [-8.84, 4.8, 46.47], [-2.8, 3.5, 45.43], [-7.42, 5.91, 44.85], [-1.12, 1.83, 44.82], [-5.74, 4.24, 44.25], [0.3, 2.94, 43.21], [-2.33, 8.33, 42.64], [-1.39, 4.61, 42.61], [-8.84, 4.8, 42.03], [-2.8, 3.5, 41.0], [-7.42, 5.91, 40.42], [-1.12, 1.83, 40.38], [-5.74, 4.24, 39.82], [0.3, 2.94, 38.77], [-2.33, 8.33, 38.21], [-1.39, 4.61, 38.17], [-8.84, 4.8, 37.6], [-2.8, 3.5, 36.56], [-7.42, 5.92, 36.01], [-1.15, 1.85, 35.97], [-5.72, 4.31, 35.24], [0.28, 2.93, 34.29], [-2.35, 8.47, 33.66], [-1.46, 4.54, 33.66], [-8.88, 4.97, 33.08], [-2.84, 3.44, 31.99], [-7.4, 6.06, 31.51], [-1.1, 1.76, 31.51], [0.83, 2.41, 30.27], [-2.83, 6.21, 52.83], [-4.75, 5.6, 51.53], [-3.77, 2.14, 51.57], [-6.49, 7.29, 51.03], [-0.39, 6.23, 49.95], [-5.06, 8.4, 49.43], [1.28, 4.53, 49.39], [-3.32, 6.78, 48.72], [2.72, 5.61, 47.79], [-4.77, 5.72, 47.12], [1.03, 7.21, 47.04], [-6.42, 7.4, 46.47], [-0.39, 6.1, 45.43], [-5.01, 8.51, 44.85], [1.3, 4.43, 44.82], [-3.32, 6.84, 44.25], [2.71, 5.54, 43.21], [-4.74, 5.73, 42.64], [1.03, 7.21, 42.61], [-6.42, 7.4, 42.03], [-0.39, 6.1, 41.0], [-5.01, 8.51, 40.42], [1.3, 4.43, 40.38], [-3.32, 6.84, 39.82], [2.71, 5.54, 38.77], [-4.74, 5.73, 38.21], [1.03, 7.21, 38.17], [-6.42, 7.4, 37.6], [-0.39, 6.1, 36.56], [-5.01, 8.53, 36.0], [1.28, 4.45, 35.9], [-3.3, 6.93, 35.24], [2.71, 5.56, 34.31], [-4.75, 5.84, 33.67], [0.99, 7.16, 33.61], [-6.45, 7.54, 33.11], [-0.39, 5.95, 31.99], [-5.01, 8.66, 31.54], [1.3, 4.27, 31.81], [3.1, 4.94, 30.29]], "relaxed_positions_A": [[-7.86, 4.51, 7.65], [-0.79, 5.44, 8.93], [-1.34, 7.99, 8.87], [-7.2, 4.38, 9.26], [-4.83, 6.96, 9.6], [-3.86, 8.49, 9.88], [-3.27, 6.01, 9.87], [-0.72, 6.81, 11.28], [-6.63, 4.22, 11.13], [-3.31, 7.67, 12.49], [-8.77, 5.07, 12.49], [-4.82, 6.66, 13.01], [-7.23, 4.06, 12.93], [-1.54, 5.66, 13.45], [-0.88, 8.26, 13.45], [-3.07, 9.08, 14.73], [-4.17, 6.47, 14.73], [-5.71, 4.69, 16.02], [-1.54, 7.29, 16.02], [-2.41, 8.89, 16.5], [-4.83, 6.29, 16.5], [-3.95, 7.9, 16.98], [-3.29, 5.3, 16.98], [-0.66, 6.11, 18.27], [-1.76, 8.71, 18.27], [-3.29, 6.93, 19.55], [-3.95, 9.53, 19.55], [-4.83, 5.93, 20.03], [-2.41, 8.53, 20.03], [-6.37, 4.93, 20.51], [-0.88, 7.54, 20.51], [-3.07, 8.35, 21.8], [-4.17, 5.75, 21.8], [-5.71, 3.96, 23.08], [-1.54, 6.56, 23.08], [-2.42, 8.17, 23.52], [-4.84, 5.57, 23.6], [-3.93, 7.16, 24.05], [-8.14, 4.55, 24.05], [-0.66, 5.43, 25.38], [-1.67, 8.0, 25.24], [-3.35, 6.29, 26.68], [-3.97, 8.76, 26.61], [-4.87, 5.23, 27.25], [-2.39, 7.84, 26.91], [-6.46, 4.15, 27.59], [-1.06, 6.81, 27.66], [-8.9, 5.2, 28.69], [1.8, 4.51, 7.65], [-5.62, 5.44, 8.93], [-6.17, 7.99, 8.87], [2.46, 4.38, 9.26], [-0.0, 1.75, 9.6], [0.97, 3.29, 9.88], [-8.1, 6.01, 9.87], [-5.55, 6.81, 11.28], [3.03, 4.22, 11.13], [1.52, 2.46, 12.49], [0.89, 5.07, 12.49], [0.01, 1.45, 13.01], [2.43, 4.06, 12.93], [-6.37, 5.66, 13.45], [-5.71, 8.26, 13.45], [1.76, 3.87, 14.73], [0.66, 1.27, 14.73], [3.95, 4.69, 16.02], [-6.37, 7.29, 16.02], [2.41, 3.69, 16.5], [0.0, 1.09, 16.5], [0.88, 2.69, 16.98], [-8.12, 5.3, 16.98], [-5.49, 6.11, 18.27], [3.07, 3.51, 18.27], [1.54, 1.72, 19.55], [0.88, 4.32, 19.55], [0.0, 0.72, 20.03], [2.41, 3.33, 20.03], [3.29, 4.93, 20.51], [-5.71, 7.54, 20.51], [1.76, 3.15, 21.8], [-9.0, 5.75, 21.8], [-5.71, 9.17, 23.08], [-6.37, 6.56, 23.08], [2.41, 2.96, 23.59], [-0.0, 0.36, 23.55], [0.86, 1.96, 23.99], [1.52, 4.57, 24.04], [-5.44, 5.38, 25.4], [-6.7, 7.97, 25.36], [-8.22, 6.27, 26.5], [0.77, 3.62, 26.61], [4.81, 5.22, 27.06], [2.25, 2.61, 27.23], [3.24, 4.22, 27.38], [-5.86, 6.8, 27.65], [0.56, 5.05, 28.84], [-3.03, 4.51, 7.65], [4.04, 5.44, 8.93], [-1.34, 2.79, 8.87], [-2.37, 4.38, 9.26], [-0.0, 6.96, 9.6], [-3.86, 3.29, 9.88], [1.56, 6.01, 9.87], [-0.72, 1.61, 11.28], [-1.8, 4.22, 11.13], [-3.31, 2.46, 12.49], [-3.94, 5.07, 12.49], [0.01, 6.66, 13.01], [-2.4, 4.06, 12.93], [3.29, 5.66, 13.45], [-0.88, 3.06, 13.45], [-3.07, 3.87, 14.73], [0.66, 6.47, 14.73], [-0.88, 4.69, 16.02], [-1.54, 2.08, 16.02], [-2.41, 3.69, 16.5], [0.0, 6.29, 16.5], [-3.95, 2.69, 16.98], [1.54, 5.3, 16.98], [-0.66, 0.91, 18.27], [-1.76, 3.51, 18.27], [1.54, 6.93, 19.55], [-3.95, 4.32, 19.55], [0.0, 5.93, 20.03], [-2.41, 3.33, 20.03], [-1.54, 4.93, 20.51], [-0.88, 2.33, 20.51], [-3.07, 3.15, 21.8], [0.66, 5.75, 21.8], [-0.88, 3.96, 23.08], [-1.54, 1.36, 23.08], [-2.42, 2.96, 23.51], [-0.01, 5.56, 23.58], [0.9, 7.16, 24.04], [-3.3, 4.55, 24.03], [4.16, 5.4, 25.3], [-1.69, 2.81, 25.24], [1.44, 6.3, 26.71], [-3.99, 3.58, 26.65], [-0.08, 5.21, 27.19], [-2.42, 2.65, 26.91], [-1.64, 4.15, 27.63], [-1.03, 1.62, 27.59], [-4.21, 5.01, 28.86], [-4.79, 3.55, 52.45], [-1.88, 8.14, 51.16], [-0.9, 4.69, 51.19], [-3.62, 9.84, 50.65], [-2.35, 3.57, 49.58], [-7.02, 5.74, 49.06], [-0.68, 1.88, 49.01], [-5.28, 4.13, 48.34], [0.76, 2.96, 47.41], [-1.9, 8.27, 46.74], [-0.93, 4.55, 46.66], [-8.38, 4.75, 46.09], [-2.34, 3.45, 45.05], [-6.97, 5.85, 44.48], [-0.66, 1.78, 44.44], [-5.28, 4.18, 43.87], [0.76, 2.88, 42.83], [-1.87, 8.28, 42.26], [-0.93, 4.55, 42.23], [-8.38, 4.75, 41.65], [-2.34, 3.45, 40.62], [-6.97, 5.85, 40.04], [-0.66, 1.78, 40.01], [-5.28, 4.18, 39.44], [0.76, 2.88, 38.39], [-1.87, 8.28, 37.83], [-0.93, 4.55, 37.79], [-8.38, 4.75, 37.22], [-2.34, 3.45, 36.18], [-6.97, 5.87, 35.61], [-0.7, 1.77, 35.58], [-5.28, 4.26, 34.87], [0.73, 2.84, 33.92], [-1.87, 8.41, 33.24], [-1.03, 4.49, 33.3], [-8.34, 4.91, 32.67], [-2.41, 3.44, 31.65], [-6.87, 6.01, 30.97], [-0.58, 1.74, 31.02], [1.39, 2.35, 29.91], [-2.38, 6.15, 52.45], [-4.3, 5.54, 51.16], [-3.31, 2.09, 51.19], [-6.03, 7.24, 50.65], [0.07, 6.17, 49.58], [-4.6, 8.35, 49.06], [1.73, 4.48, 49.01], [-2.87, 6.73, 48.34], [3.18, 5.56, 47.41], [-4.32, 5.66, 46.74], [1.48, 7.15, 46.66], [-5.97, 7.35, 46.09], [0.07, 6.05, 45.05], [-4.55, 8.46, 44.48], [1.75, 4.38, 44.44], [-2.87, 6.78, 43.87], [3.17, 5.49, 42.83], [-4.28, 5.67, 42.26], [1.48, 7.15, 42.23], [-5.97, 7.35, 41.65], [0.07, 6.05, 40.62], [-4.55, 8.46, 40.04], [1.75, 4.38, 40.01], [-2.87, 6.78, 39.44], [3.17, 5.49, 38.39], [-4.28, 5.67, 37.83], [1.48, 7.15, 37.79], [-5.97, 7.35, 37.22], [0.07, 6.05, 36.18], [-4.56, 8.48, 35.59], [1.72, 4.37, 35.51], [-2.86, 6.88, 34.83], [3.21, 5.46, 33.98], [-4.29, 5.76, 33.23], [1.47, 7.06, 33.19], [-5.95, 7.45, 32.71], [0.04, 5.88, 31.62], [-4.49, 8.58, 31.14], [1.75, 4.13, 31.45], [3.58, 4.84, 30.04]], "largest_force_eV_per_A": 0.097}, "notes_on_the_results": {"warnings": ["GaF₃'s bare levels, and so the dipole, are those of its partly filled plane, and may be far from a real surface's. So may the line-up, where the crystals hardly bond.", "The calculated cell of GaF₃ differs in shape from its measured one by over 5%, so the fit and the strains may not be the real crystal's."]}, "run_times": ["structure search with the learned potential PET-MAD and D3 (224 atoms): 734 s on 16 vCPUs (AMD EPYC).", "r²SCAN+rVV10 potentials and edges of a bulk crystal in our DFT code, 2 runs (8 atoms): 6 to 7 s each on 16 vCPUs (AMD EPYC, Intel Xeon).", "HSE06 band edges of a bulk crystal in our DFT code, 2 runs (8 atoms): 6 to 15 s each on 16 vCPUs (AMD EPYC, Intel Xeon).", "r²SCAN+rVV10 relaxation of a slab in our DFT code, 4 runs (80 to 224 atoms): 80 to 2,512 s each on 16 vCPUs (Intel Xeon).", "r²SCAN+rVV10 single point of a slab in our DFT code, 3 runs (80 to 224 atoms): 77 to 609 s each on 16 vCPUs (Intel Xeon)."]}